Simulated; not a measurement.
{"material": "amorphous Ge₄₅Sb₂₅Se₃₀", "family": "selector and phase-change alloys", "design": {"base": "Ge", "second": "Se", "second_percent": 30, "third": "Sb", "third_percent": 25, "fourth": null, "fourth_percent": 0}, "nominal_atomic_percent": {"Ge": 45.0, "Sb": 25.0, "Se": 30.0}, "method": "A learned potential (a NEP) cooled 6 melts of about 100 atoms (starting temperature 1200 K) at 0.7 K/ps, under 0.3 GPa, and another, PET-MAD, annealed them. r²SCAN+rVV10 then relaxed each glass's atoms and volume at 0 K. The melts were cooled under a load, which was chosen to bring six trial glasses near their measured densities. So fast a quench leaves more disorder than a real glass has, and the composition may really crystallise or unmix. The cells were relaxed in r²SCAN+rVV10 at one k-point, without spin, first by VASP and then more tightly by our DFT code, which moved a cell's atoms by up to 0.77 Å. The density, the neighbours, the spectrum and HSE06's levels are our DFT code's, of the cells as it left them. The moduli, the formation energy and any dielectric constant are VASP's, of the cells as VASP had left them. A cell counts as relaxed if no force is over 0.15 eV/Å. A learned potential proposes how the ions follow a strain or a field, and directions in which it slides are pinned. That can leave one cell's modulus a fifth too high. The moduli are Voigt's averages, an upper bound. Neighbours are counted within 0.4 Å of the sum of their covalent radii but not across four-membered rings, and their means are over the atoms. The mean bond length averages each kind of bond's median. The formation energy is from the elements' crystals and molecules, whose runs had their own cutoff and k-meshes, with no correction. The electrons' responses are plain r²SCAN's. The spectrum is our DFT code's, of independent electrons on a 2×2×2 mesh, with the empty bands raised by HSE06's shift. Tauc's line is fitted where α is 100,000 to 400,000 per cm. The index is at 1550 nm, from that spectrum alone. The index leaves out the defects' absorption, below the Tauc gap or under 0.25 eV in r²SCAN. A nearly gapless cell's index can be a fifth from the others'. The gap between a cell's HSE06 levels is left out where its gap at Γ in r²SCAN+rVV10 is under 0.25 eV, as such a cell may have a lower state with spin. In plain r²SCAN the mean gap of the cells whose HSE06 gaps are given is 0.39 eV at Γ, but 0.10 eV on the spectrum's mesh, so a gap at Γ can overstate a cell's band gap.", "check_against_measurements": {"summary": "Against measurements on chalcogenide films and glasses, this method's mean error, and its root-mean-square error in a change, were: density 3% low and 4% (32 cases, and 1 with no value); Young's modulus 14% low and 20% (32 cases); index 7% high and 11% (18 cases); dielectric constant κ 4% high and 24% (8 cases, and 2 with no value); Tauc gap 22% low and 29% (27 cases). Over amorphous materials of all sorts, they were 1% high and 2% for 50 bond lengths, and 1% high and 13% for 53 coordination numbers. Between like materials the Tauc gap did no better than predicting no change. There were too few cases to judge dielectric constant κ. No formation energy or thermal conductivity was compared. The check didn't have our DFT code's relaxation, spectra and levels, so the errors with those are untested.", "properties": {"density": {"bar": "met", "least_change_taken_as_resolved": "10%"}, "Young's modulus": {"bar": "missed, with an error in a change of 20%, against a bar of 13% and 44% for predicting no change", "least_change_taken_as_resolved": "22%"}, "refractive index": {"bar": "missed, with an error in a change of 11%, against a bar of 3.5% and 22% for predicting no change", "least_change_taken_as_resolved": "13%"}, "mean bond length": {"bar": "missed, with an error in a change of 2.7% among films, against a bar of 2% and 22% for predicting no change", "least_change_taken_as_resolved": "4%"}, "mean coordination number": {"bar": "missed, with an error in a change of 13% (15% among films), against a bar of 10% and 69% for predicting no change", "least_change_taken_as_resolved": "17%"}}, "failed": {"Tauc gap, between like materials": "an error in a change of 29%, against a bar of 9% and 24% for predicting no change"}}, "density_g_per_cm3": {"mean": 5.332, "standard_error": 0.019, "cells": 6}, "youngs_modulus_gpa": null, "refractive_index": null, "tauc_gap_ev": null, "mean_coordination": {"mean": 3.223, "standard_error": 0.029, "cells": 6}, "mean_bond_length_angstrom": {"mean": 2.579, "standard_error": 0.006, "cells": 6}, "formation_energy_ev_per_atom": {"mean": 0.004, "standard_error": 0.003, "cells": 6}, "reuss_lower_bound_on_youngs_modulus_gpa": null, "neighbours": {"Ge": {"Ge": {"number": 1.785, "median_distance_angstrom": 2.498}, "Sb": {"number": 0.815, "median_distance_angstrom": 2.704}, "Se": {"number": 1.274, "median_distance_angstrom": 2.44}}, "Sb": {"Ge": {"number": 1.467, "median_distance_angstrom": 2.704}, "Sb": {"number": 1.387, "median_distance_angstrom": 2.917}, "Se": {"number": 0.387, "median_distance_angstrom": 2.664}}, "Se": {"Ge": {"number": 1.911, "median_distance_angstrom": 2.44}, "Sb": {"number": 0.322, "median_distance_angstrom": 2.664}}}, "spectrum": {"note": "Near and below the gap it includes the defect states that so fast a quench leaves. There one cell's transition can dominate, and so coarse a mesh can exaggerate it. Points that those lowest transitions dominate are left out.", "photon_energy_ev": [0.8, 1.3, 1.8, 2.3, 2.8, 3.3], "epsilon_2": [10.512, 11.331, 13.464, 14.927, 15.788, 15.974]}, "each_cells_hse06_gap_between_levels_at_gamma_ev": [null, 0.548, 0.431, 0.383, 0.796, 0.591], "hse06_shift_of_the_spectrum_ev": 0.239, "each_cells_refractive_index": null, "notes_on_the_results": {"why_null": "Values of refractive_index, each_cells_refractive_index and tauc_gap_ev that aren't known to be sound are left out. Values of youngs_modulus_gpa and reuss_lower_bound_on_youngs_modulus_gpa that aren't known to be sound are left out.", "remarks": ["Cell 1 gave no response to a field. As VASP had left it, its gap in r²SCAN is under 0.25 eV, which is too narrow for a finite field.", "Cell 2 gave no response to a field. As VASP had left it, its gap in r²SCAN is under 0.25 eV, which is too narrow for a finite field.", "Cell 3 gave no response to a field. As VASP had left it, its gap in r²SCAN is under 0.25 eV, which is too narrow for a finite field.", "Cell 4 gave no response to a field. As VASP had left it, its gap in r²SCAN is under 0.25 eV, which is too narrow for a finite field.", "HSE06's highest filled and lowest empty levels at Γ may be a defect's.", "HSE06's shift is how much further apart it puts the six levels on each side of the gap, on average, than r²SCAN does.", "Tauc's line is fitted to the cells' mean r²SCAN spectrum of independent electrons, raised by HSE06's shift, where α is 100,000 to 400,000 cm⁻¹.", "The cells that have a spectrum have a mean density of 5.332 g/cm³."]}, "run_times": ["melt and quench on a learned NEP in LAMMPS, and an anneal on PET-MAD-S 1.6, 6 runs (97 to 103 atoms): 904 to 1,262 s each on 4 vCPUs (AMD EPYC, Intel Xeon).", "r²SCAN+rVV10 relaxation in our DFT code, 6 runs (97 to 103 atoms): 72 to 209 s each on 8 vCPUs (AMD EPYC, Intel Xeon).", "r²SCAN optical spectrum and HSE06 levels in our DFT code, 6 runs (97 to 103 atoms): 104 to 709 s each on 16 vCPUs (AMD EPYC, Intel Xeon)."]}